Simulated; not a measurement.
{"material": "amorphous Ge₃₉Te₆₁", "family": "selector and phase-change alloys", "design": {"base": "Te", "second": "Ge", "second_percent": 39, "third": null, "third_percent": 0, "fourth": null, "fourth_percent": 0}, "nominal_atomic_percent": {"Ge": 39.0, "Te": 61.0}, "method": "One cell of this glass, which learned potentials quenched from the melt and DFT then relaxed. One cell's values scatter about the glass's. The melts were cooled under a load, which was chosen to bring six trial glasses near their measured densities. So fast a quench leaves more disorder than a real glass has, and the composition may really crystallise or unmix. VASP then calculated the cells in r²SCAN+rVV10 at one k-point, without spin. A cell counts as relaxed if no force is over 0.15 eV/Å. A learned potential proposes how the ions follow a strain or a field, and directions in which it slides are pinned. That can leave one cell's modulus a fifth too high. The moduli are Voigt's averages, an upper bound. Neighbours are counted within 0.4 Å of the sum of their covalent radii but not across four-membered rings, and their means are over the atoms. The mean bond length averages each kind of bond's median. The formation energy is from the elements' crystals and molecules, whose runs had their own cutoff and k-meshes, with no correction. The electrons' responses are plain r²SCAN's. The spectrum is of independent electrons on a finer mesh, with the empty bands raised by HSE06's shift. Tauc's line is fitted where α is 100,000 to 400,000 per cm. The index is at 1550 nm, from that spectrum alone. The index leaves out the defects' absorption, below the Tauc gap or under 0.25 eV in r²SCAN. A nearly gapless cell's index can be a fifth from the others'.", "check_against_measurements": {"summary": "Against measurements on chalcogenide films and glasses, this method's mean error, and its root-mean-square error in a change, were: density 3% low and 4% (32 cases, and 1 with no value); Young's modulus 14% low and 20% (32 cases); index 7% high and 11% (18 cases); dielectric constant κ 4% high and 24% (8 cases, and 2 with no value); Tauc gap 22% low and 29% (27 cases). Over amorphous materials of all sorts, they were 1% high and 2% for 50 bond lengths, and 1% high and 13% for 53 coordination numbers. Between like materials the Tauc gap did no better than predicting no change. There were too few cases to judge dielectric constant κ. No formation energy or thermal conductivity was compared.", "properties": {"density": {"bar": "met", "least_change_taken_as_resolved": "10%"}, "Young's modulus": {"bar": "missed, with an error in a change of 20%, against a bar of 13% and 44% for predicting no change", "least_change_taken_as_resolved": "22%"}, "refractive index": {"bar": "missed, with an error in a change of 11%, against a bar of 3.5% and 22% for predicting no change", "least_change_taken_as_resolved": "13%"}, "mean bond length": {"bar": "missed, with an error in a change of 2.7% among films, against a bar of 2% and 22% for predicting no change", "least_change_taken_as_resolved": "4%"}, "mean coordination number": {"bar": "missed, with an error in a change of 13% (15% among films), against a bar of 10% and 69% for predicting no change", "least_change_taken_as_resolved": "17%"}}, "failed": {"Tauc gap, between like materials": "an error in a change of 29%, against a bar of 9% and 24% for predicting no change"}}, "doubts": ["Its gap in r²SCAN is under 0.25 eV on the spectrum's finer mesh, and defect levels often inflate such a cell's ε∞, which here is 16.7."], "atoms_in_the_cell": {"Ge": 39, "Te": 61}, "density_g_per_cm3": 5.46, "youngs_modulus_gpa": 26.111, "mean_coordination": 2.8, "mean_bond_length_angstrom": 2.69, "formation_energy_ev_per_atom": 0.058, "static_dielectric_constant": 29.98, "refractive_index": 4.567, "tauc_gap_ev": 0.542, "bulk_modulus_gpa": 19.425, "shear_modulus_gpa": 10.232, "electronic_dielectric_constant": 16.695, "hse06_gap_between_levels_at_gamma_ev": 0.637, "failures": [], "structure_from_the_learned_potential": {"cubic_cell_side_angstrom": 14.726, "positions_angstrom": {"Ge": [[6.85, 14.698, 11.852], [10.431, 8.908, 13.81], [8.998, 0.985, 0.662], [1.114, 7.89, 12.327], [9.043, 8.218, 4.788], [3.793, 14.164, 1.56], [3.42, 3.101, 9.208], [1.143, 1.819, 14.343], [11.664, 13.564, 7.634], [2.795, 4.968, 5.589], [0.311, 5.706, 8.527], [4.399, 8.655, 14.009], [1.638, 4.312, 14.391], [1.091, 9.687, 7.98], [9.14, 4.696, 10.144], [5.734, 11.212, 11.155], [7.447, 6.505, 13.042], [14.115, 9.644, 0.898], [4.588, 11.201, 3.06], [9.558, 12.038, 10.423], [10.634, 11.005, 3.174], [0.712, 13.709, 5.75], [6.576, 14.103, 8.383], [1.655, 8.365, 5.981], [3.563, 0.632, 5.919], [2.144, 2.593, 3.077], [7.577, 9.589, 1.493], [11.21, 0.734, 4.527], [12.236, 13.183, 0.972], [11.737, 3.254, 2.129], [10.914, 7.716, 1.417], [1.957, 10.192, 11.509], [14.661, 11.433, 6.533], [8.548, 3.131, 3.591], [12.917, 11.612, 12.503], [12.713, 3.373, 11.701], [6.47, 4.904, 7.002], [3.72, 4.964, 12.995], [8.061, 9.016, 9.587]], "Te": [[8.429, 7.06, 2.149], [10.066, 6.118, 13.302], [8.141, 1.233, 10.012], [11.586, 0.602, 14.273], [0.569, 10.066, 4.352], [2.286, 12.395, 2.76], [6.54, 1.029, 14.227], [4.783, 13.744, 10.45], [13.389, 0.487, 6.562], [7.028, 6.184, 10.481], [2.299, 5.007, 2.101], [14.276, 8.156, 9.379], [12.396, 12.909, 3.635], [9.599, 14.548, 6.452], [6.401, 4.356, 4.344], [5.794, 13.589, 5.874], [5.163, 2.058, 7.58], [3.098, 0.162, 13.856], [5.749, 5.311, 14.677], [9.565, 7.875, 7.662], [9.164, 3.651, 1.069], [1.708, 8.292, 0.288], [5.047, 8.825, 2.066], [12.054, 2.383, 9.203], [3.358, 10.026, 9.237], [14.489, 12.299, 14.693], [4.552, 1.548, 2.91], [3.656, 7.118, 11.524], [7.192, 9.06, 13.329], [8.324, 0.522, 3.24], [8.87, 3.818, 7.712], [0.163, 11.912, 10.729], [1.147, 1.825, 9.304], [11.535, 13.782, 10.262], [2.182, 14.135, 7.993], [10.218, 11.529, 0.631], [11.834, 8.762, 3.713], [0.485, 4.376, 11.043], [3.243, 5.536, 8.24], [12.078, 11.089, 6.903], [8.119, 11.724, 8.32], [3.822, 11.209, 13.189], [4.643, 3.034, 11.502], [11.375, 6.051, 10.535], [7.98, 12.42, 12.53], [12.398, 4.861, 8.041], [6.047, 12.799, 1.564], [13.908, 5.2, 13.944], [10.5, 9.668, 10.792], [13.091, 8.953, 13.191], [14.086, 0.952, 12.611], [4.882, 10.835, 5.67], [0.208, 1.262, 1.982], [0.343, 6.153, 5.619], [4.051, 7.853, 5.216], [9.231, 2.894, 12.051], [1.37, 2.581, 5.558], [6.915, 7.706, 6.711], [12.782, 5.758, 1.835], [8.334, 10.84, 4.358], [10.796, 3.856, 4.669]]}}, "structure_relaxed_by_dft": {"cubic_cell_side_angstrom": 14.78, "positions_angstrom": {"Ge": [[6.783, 0.02, 11.928], [10.559, 8.934, 13.698], [8.968, 0.924, 0.673], [1.167, 7.872, 12.493], [9.117, 8.088, 4.724], [3.919, 14.231, 1.579], [3.354, 2.966, 9.276], [1.171, 1.765, 14.465], [11.606, 13.625, 7.654], [2.711, 4.982, 5.579], [0.215, 5.724, 8.625], [4.459, 8.646, 14.16], [1.713, 4.249, 14.513], [1.157, 9.751, 8.054], [9.087, 4.736, 10.099], [5.692, 11.332, 11.179], [7.453, 6.546, 13.016], [14.069, 9.603, 0.852], [4.72, 11.269, 3.145], [9.53, 12.259, 10.501], [10.768, 10.948, 3.222], [0.631, 13.729, 5.796], [6.417, 14.367, 8.404], [1.697, 8.491, 5.992], [3.442, 0.474, 5.824], [2.13, 2.632, 3.104], [7.76, 9.598, 1.342], [11.399, 0.758, 4.527], [12.374, 13.105, 0.925], [11.836, 3.16, 2.107], [11.155, 7.668, 1.329], [1.997, 10.192, 11.607], [14.667, 11.491, 6.679], [8.635, 3.231, 3.594], [13.015, 11.694, 12.485], [12.542, 3.45, 11.749], [6.429, 5.074, 7.064], [3.72, 4.957, 13.053], [8.224, 9.224, 9.541]], "Te": [[8.585, 7.04, 1.937], [10.1, 6.091, 13.265], [8.154, 1.226, 10.085], [11.744, 0.55, 14.354], [0.509, 10.179, 4.43], [2.431, 12.492, 2.818], [6.493, 1.158, 14.265], [4.686, 13.86, 10.542], [13.37, 0.51, 6.627], [7.012, 6.273, 10.461], [2.319, 5.065, 2.142], [14.337, 8.174, 9.406], [12.516, 12.912, 3.575], [9.618, 14.489, 6.24], [6.529, 4.544, 4.39], [5.768, 13.613, 5.895], [5.005, 2.025, 7.48], [2.946, 14.712, 13.956], [5.775, 5.356, 14.697], [9.685, 7.952, 7.654], [9.25, 3.64, 1.033], [1.672, 8.389, 0.427], [5.255, 8.896, 2.114], [11.992, 2.342, 9.273], [3.443, 9.987, 9.348], [14.627, 12.197, 14.736], [4.569, 1.651, 2.865], [3.636, 7.087, 11.568], [7.166, 9.105, 13.339], [8.203, 0.655, 3.269], [8.822, 3.974, 7.629], [0.263, 11.974, 10.749], [1.08, 1.687, 9.396], [11.568, 13.954, 10.286], [2.17, 14.1, 8.009], [10.29, 11.506, 0.653], [11.85, 8.611, 3.787], [0.36, 4.269, 11.01], [2.995, 5.414, 8.286], [12.09, 11.136, 7.03], [8.14, 11.89, 8.364], [3.894, 11.224, 13.287], [4.645, 3.017, 11.546], [11.389, 6.0, 10.553], [7.952, 12.546, 12.621], [12.456, 4.767, 7.958], [6.172, 12.87, 1.603], [14.047, 5.195, 14.002], [10.625, 9.943, 10.89], [13.172, 9.017, 13.084], [14.115, 0.97, 12.731], [4.888, 10.806, 5.767], [0.153, 1.32, 2.05], [0.332, 6.311, 5.685], [4.11, 7.897, 5.33], [9.144, 3.028, 12.099], [1.297, 2.667, 5.564], [6.985, 7.784, 6.926], [13.02, 5.648, 1.843], [8.471, 10.749, 4.398], [10.968, 3.876, 4.625]]}}, "run_times": ["melt and quench on a learned NEP in LAMMPS, and an anneal on PET-MAD-S 1.6, 6 runs (100 atoms): 692 to 911 s each on 4 vCPUs (Intel Xeon).", "r²SCAN+rVV10 relaxation in VASP, 6 runs (100 atoms): 716 to 2,021 s each on 16 vCPUs (AMD EPYC, Intel Xeon).", "r²SCAN response to a field in VASP, 3 runs (100 atoms): 1,626 to 4,010 s each on 16 vCPUs (AMD EPYC, Intel Xeon).", "r²SCAN+rVV10 force constants in VASP, 3 runs (100 atoms): 577 to 1,192 s each on 16 vCPUs (AMD EPYC, Intel Xeon).", "r²SCAN+rVV10 elastic constants in VASP, 6 runs (100 atoms): 863 to 1,800 s each on 16 vCPUs (AMD EPYC, Intel Xeon).", "HSE06 levels in VASP, 4 runs (100 atoms): 159 to 262 s each on 16 vCPUs (AMD EPYC).", "r²SCAN optical spectrum in VASP, 4 runs (100 atoms): 444 to 688 s each on 16 vCPUs (AMD EPYC, Intel Xeon).", "r²SCAN response to a field in VASP, with no result: 112 s on 16 vCPUs (AMD EPYC)."]}